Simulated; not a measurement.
{"formula": "Ba2Sn", "space_group": "Pnma", "property": "effective masses", "method": {"name": "r²SCAN without spin–orbit coupling or phonons, as the bare bands' conductivity masses, averaged over each edge's carriers at 300 K", "program": "The DFT code and BoltzTraP2 26.3.1", "known_error": "In our tests against HSE06 with spin–orbit coupling, r²SCAN's mean masses were 8% off for the electrons of 12 semiconductors and 13% off for the holes of nine, which were mostly too light."}, "notes": ["A carrier's mass is the harmonic mean over directions.", "The distance to the next band is the least at one k-point, among the states within 0.1 eV of the edge."], "caution": "The crystal's structure or ground state is in some doubt; see the notes after the results.", "values": {"electron_mass_mₑ": 0.3, "electron_masses_by_direction_mₑ": {"along b": 0.16, "along a": 0.43, "along c": 0.67}, "electron_density_of_states_mass_mₑ": 0.33, "effective_density_of_conduction_states_at_300_K_per_cm3": 4.7e+18, "conduction_bottom_at": "Γ", "distance_to_the_next_conduction_band_eV": 0.53, "hole_mass_mₑ": 0.36, "hole_masses_by_direction_mₑ": {"along b": 0.15, "along c": 0.94, "along a": 1.2}, "hole_density_of_states_mass_mₑ": 0.54, "effective_density_of_valence_states_at_300_K_per_cm3": 1e+19, "valence_top_at": "Γ", "distance_to_the_next_valence_band_eV": 0.13}, "structure": {"cell": {"a": 8.816, "b": 5.672, "c": 10.656}, "sites": [["Ba", "4c", 0.0202, 0.25, 0.178], ["Ba", "4c", 0.1533, 0.25, 0.5795], ["Sn", "4c", 0.2491, 0.25, 0.8975]], "relaxed_in": "r²SCAN", "starting_structure": "a calculated one from the Materials Project"}, "ground_state": {"method": "r²SCAN", "program": "dft", "energy_above_hull_meV_per_atom": 0, "magnetic_order": "none"}, "notes_on_the_results": {"notes": ["The remaining notes are on the crystal's structure and ground state.", "In r²SCAN, a gap as narrow as this crystal's is often half the real one, or less."]}, "run_times": {"this_property": ["r²SCAN single point with band energies, 6 runs (12 atoms, 54 k-points): from 11 s (bands at 28 k-points) to 27 s (bands at 320 k-points) on 16 vCPUs (AMD EPYC), summing to 2.1 min.", "BoltzTraP2, band interpolation and Boltzmann transport (12 atoms, 6 bands, 477 irreducible k-points): 6 s on 4 vCPUs (AMD EPYC).", "Together these used 34 vCPU-minutes."]}}